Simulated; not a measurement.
{"formula": "AgGaTe2", "space_group": "I-42d", "property": "point defect", "of": {"defect": "N on Te's site"}, "method": {"name": "HSE06 supercell at one k-point, with the atoms relaxed from where r²SCAN+rVV10 left them after a search in PBEsol, and corrected for its size, with r²SCAN+rVV10's changes of energy in a larger supercell of 96 atoms", "program": "VASP 6.6.1, with our DFT code for the band gap and the permittivities, and pydefect 0.10.1 for the correction", "known_error": "Only two deep acceptors' levels were checked, which were 0.06 and 0.13 eV deeper than measured; those tests had no larger supercell and no relaxation in the hybrid."}, "notes": ["Charges from +1 to −1 were calculated, in a supercell of 48 atoms whose images lie 11.7 Å apart. There, at one mean-value k-point, away from Γ, VASP relaxed 16 defect structures with PBEsol, and then, with r²SCAN+rVV10, the best at each charge that the defect held. A relaxation stops, often at its first step in the second functional, once it is predicted to gain under 4 meV more in the first or 8 meV in the second, and that gain is counted. One that runs out of steps may have up to 50 meV left. The size correction (after Kumagai and Oba) uses a static permittivity of 11.9 to 12.3 by axis.", "Only the nearest neighbours are listed, so longer bonds may be left out.", "A shallow level's depth isn't the hybrid's own, since the model takes its mass and permittivity from the study in r²SCAN.", "The remaining notes are on the crystal's structure and ground state.", "r²SCAN+rVV10 puts Cu's and Ag's filled d levels too high, so such a compound's gap is typically 0.6 to 1.1 eV too narrow, and can close.", "With spin–orbit coupling a gap in r²SCAN+rVV10 is usually too narrow, so it needn't be nearer the real one than the gap without."], "caution": "Some of these results are doubtful; see the notes after them.", "structure": {"cell": {"a": 6.327, "c": 12.049}, "sites": [["Ag", "4a", 0, 0, 0], ["Ga", "4b", 0, 0, 0.5], ["Te", "8d", 0.2685, 0.25, 0.125]], "relaxed_in": "r²SCAN+rVV10", "starting_structure": "a measured one from the Crystallography Open Database"}, "values": {"host_band_gap_eV": 1.27, "stable_charges": [0, -1], "transition_levels": [{"charges": "0/-1", "above_valence_band_eV": 0.03, "below_conduction_band_eV": 1.24, "kind": "shallow acceptor"}]}, "ground_state": {"method": "r²SCAN+rVV10", "program": "our DFT code", "energy_above_hull_meV_per_atom": 0, "magnetic_order": "none"}, "notes_on_the_results": {"notes": ["VASP then relaxed the perfect cell and three of the defect's structures in HSE06, on the same lattice but without dispersion forces. The perfect cell's atoms moved by up to 0.02 Å, which gained 0.02 eV, and the defect's structures were given the same moves beforehand. The valence-band top is the perfect cell's highest level, moved by r²SCAN's step from its k-point to the true top. The gap of 1.27 eV is HSE06's by our DFT code on r²SCAN's structure, plus the 0.03 eV by which relaxing widened it at the cell's k-point. These values leave out spin–orbit coupling, which narrows the ground state's gap by 0.18 eV.", "With r²SCAN+rVV10, VASP also relaxed the states that are stable or nearly so in a larger supercell, of 96 atoms whose images lie 14.7 Å apart, and corrected them likewise. That changed their energies by −0.07 eV at −1. HSE06 wasn't run in that cell, and its energies at those charges are given the same changes.", "As the Fermi level rises through the gap, the defect's charge goes from 0 to −1. (0/−1) is shallow: no deeper state of its hole was found, and a hydrogen-like model with a calculated band mass of 0.35 free-electron masses binds it by roughly 0.033 eV. No positive state was found to be stable in the gap (though the crossing (+1/−1) lies only 0.38 eV inside the valence band).", "Counting from the valence-band top, the study from r²SCAN+rVV10's energies, in HSE06's gap of 1.24 eV on r²SCAN's structure, has (0/−1) shallow, about 0.033 eV from the valence-band top by a hydrogen-like model.", "At a charge of −1, it has 2 Ga at 1.90 Å and 2 Ag at 2.28 Å, where Te had 2 Ga at 2.62 Å and 2 Ag at 2.78 Å, and lies 0.3 Å off the site, and 2 Ag atoms have moved 0.7 Å towards the defect's site.", "In HSE06 some of the charge is in a band at a charge of 0, so that state is left out.", "The defect's own relaxation in HSE06 gained 0.04 eV at +1 and 0.02 eV at −1.", "At a charge of +1 at least one starting structure didn't settle, or rearranged the whole cell, and is left out.", "These further numbers aren't settled. A state at a charge of 0 isn't counted, since some of the charge is in a band. If it is counted, then by HSE06's own states, at +1, 0 and −1, (0/−1) lies 0.15 eV inside the valence band. The energy of so spread a hole depends on the cell. At its one k-point, the perfect crystal's highest filled level lies 0.29 eV below the valence-band top, and the hole gains up to 0.09 eV by exchange with itself.", "The remaining notes are on the crystal's structure and ground state.", "Learned potentials relaxed some other structures of this formula and put them higher, and DFT didn't calculate them, so one may still be lower."]}, "run_times": {"this_property": ["Our DFT code, r²SCAN single point, 2 runs (8 atoms): 6 s (36 k-points) and 11 s (147 k-points) on 4 vCPUs (AMD EPYC).", "Our DFT code, r²SCAN single point with band energies, 3 runs (8 atoms): from 11 s (5×5×5 k-mesh, bands at 3 k-points) to 21 s (5×5×5 k-mesh, bands at 61 k-points) on 4 vCPUs, summing to 43 s.", "Our DFT code, HSE06 single point with band energies (8 atoms, 75 k-points, bands at 1 k-point): 46 s on 16 vCPUs (Intel Xeon 6975P-C).", "Our DFT code, HSE06 single point (8 atoms, 75 k-points): 53 s on 16 vCPUs (Intel Xeon).", "Our DFT code, r²SCAN DFPT Γ-point phonons, permittivity and Born charges with their ground state (8 atoms, 147 k-points, further k-points of its own for the field's response): 2.3 min on 16 vCPUs (AMD EPYC).", "pydefect, finite-size charge corrections, 17 runs: 2 to 3 s each on 4 vCPUs, summing to 39 s.", "Its runs, timed or not, include those on the perfect crystal, and the semilocal search for the defect's structures."]}}